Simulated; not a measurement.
{"film": "NiSi2", "face": "NiSi₂(111)", "precursor": "Ni(dmap)2", "co_reactants": ["SiCl4", "H2"], "abbreviations": {"Hdmap": "1-dimethylamino-2-propanol, C5H13NO", "dmap": "1-dimethylamino-2-propoxide, C5H12NO"}, "about": "A calculated cycle of thermal atomic layer deposition (ALD), in growth on one face of the film itself, so it says nothing of nucleation on another material. Its values are calculated, and use a measurement only where they say so. The precursor and the process may never have been tried, and volatility wasn't calculated. * marks an adsorbed species, (g) a gas and (s) a solid. Formulas show which atoms are joined, and no multiple bonds.", "caveat": "In rev-vdW-DF2's tests of this slab with Cl, CO and an adatom, a finer k-mesh than the energies' moved an energy of adsorption by up to 0.02 eV (2.5%), a wider cell (where the site was the same) by 0.009 eV (1.1%), and more held layers by 0.01 eV (1.2%), where the percentages are of those energies' mean size.", "series": ["Thermal ALD on NiSi₂(111) with SiCl4 and then H2, in which the metal's precursor changes", "Thermal ALD on NiSi₂(111) from Ni(dmap)2, in which the co-reactant changes", "Thermal ALD from Ni(dmap)2 and SiCl4 and then H2, in which the film or its face changes"], "conditions": "Ni(dmap)2 at 10 Pa for 2 s, then SiCl4 at 100 Pa for 10 s, then H2 at 100 Pa for 10 s, each followed by 5 s in vacuum.", "method": {"slab": "The slab was cut from the crystal at rev-vdW-DF2's lattice (a = 5.437 Å), and is 10.9 Å thick, with its lowest 50% of atoms held and Si outermost. In rev-vdW-DF2 it had the lowest surface energy of 18 endings of 9 low-index faces that aren't polar, each in its smallest cell, at chemical potentials midway between those of the film's equilibria with its two neighbouring solids.", "dft": "Plane-wave PAW DFT in our DFT code. Each adsorbed fragment and each step was calculated alone on a slab about 11 to 14 Å wide. Learned potentials proposed poses and paths, and rev-vdW-DF2 gave the structures and the adsorbates' harmonic vibrations. r²SCAN+rVV10, optB88-vdW and RPBE are single points on those. optB88-vdW is close kin to rev-vdW-DF2, so their agreement shows little. RPBE has no dispersion, and can leave a molecule unbound on those structures, which acts as a false barrier to its landing, so its kinetics means little for bulky precursors.", "network": "The steps were listed by rule: the loss of each ligand, the scissions of small fragments, chosen transfers of H and of ligands, and the ways to volatile products. A step outside that list may be faster. A metal complex or silane that any of our cycles doses is taken only in the pose in which it lands, even where a step makes it on the face. Some have a form that is lower by 0.2 to about 2 eV, so such a step can be far too slow. A larger ligand breaks down only by the one or two routes that a rough search with the learned potential PET-MAD found easiest, and takes H in one order. That choice matters: for one Ru precursor, adding other cycles' carbon fragments cut the growth 7 to 600 times, and the precursor's own deposition thousands of times.", "rates": "Harmonic transition-state theory, on the adsorbates' own modes less a saddle's lowest, with those under 50 cm⁻¹ raised to that, and ideal gases with their full entropy. There's no tunnelling, and equivalent paths count once. Diffusion and a molecule's landing in its adsorbed state are assumed to have no barrier. An atom joins or leaves a solid, with no barrier, as a bare adatom. On a flat face a lone one usually lies well above the solid, so the last ligand may leave more easily at a real step or island. A metal atom can also do so with one of the face's O, as at a kink, and in a further run with one halogen. Either can give etching, which may or may not be real. Where DFT's layers of a compound film's own elements, or of Al or Zn, gather into islands, atoms also pass straight between those and the solids, which can speed etching as well as growth, though a step's values are a lone adatom's. Other atoms first have to leave theirs.", "simulation": "Our own mean-field rate equations, with 15 sites a nm² and nothing fitted to measurements, ran from the clean face for up to 100 cycles. Residues can go on building up for thousands, so even a growth that isn't marked as still changing may later fall, or stop. By-products never return, one with a metal, Si or B but no C or H leaves no faster than its vapour pressure in that functional allows (where it isn't also a reactant, and the calculated solids and 100 Pa of O2 can make it up; RPBE's is often many powers of ten above the others', and can give false etching), and the face keeps its structure. In a cycle, residues stay on top and block the face, and a solid that their chemical potentials favour is only noted. The precursor was also run by itself, on the steps that all its cycles on this face share, and once more with its metal's carbides, nitrides, oxides and phosphides free to grow and one atomic layer of the film within reach. Any carbon of its own can also become graphite, with no barrier, in a third such run, and in no other. In those three its own O, and its N except on a nitride, are crowded as its other fragments are. No other solid has a surface of its own, so the model can miss the growth of an oxide that ends a real window. The cycles ended sooner only where they repeated exactly, or were very slow to integrate. Any others are marked as still changing if their deposit varied by over 5% plus 0.005 atoms a nm² in the last 30, unless they swing. A swing's mean can depend on the time steps. The metal and each calculated compound of the film's two elements can grow, with no barrier to nucleation or to mixing, though a bare metal atom reaches a compound only through its pure solid, and one atomic layer of the earlier film can react in each cycle, or in the whole of a reactant's run by itself. Many windows rest on that depth. Si or B that nothing takes up stays adsorbed, so its dose limits itself by assumption. Bare foreign adatoms that are under 1e-20 a site name no solid, unless the face also holds islands of them, or bare carbon chains.", "crowding": "A fragment's binding weakens as in DFT's layers of it, or of one with the same two or more atoms other than H, and steeply beyond the densest, which a small cell can make too sharp for a large ligand. Any other, and NH3, is raised by the layer's spreading pressure times its van der Waals footprint, and if it's volatile by at most its binding. Any attraction in DFT's layers is left out, unless single atoms gather into islands. A gas with a calculated vapour pressure counts as volatile above 1e-4 Pa, a sharp switch that can itself start or stop the growth. Only this cycle's own layers lend their curves, so another cycle on this face may crowd the same fragment differently. A molecule that may lie on top of the layer takes almost no room, so one that evaporates slowly can pile up past a layer. A metal complex's saddle is raised as its reactants are, and any other by the mean of its two sides. There are no hydrogen bonds between unlike species, so NH3 and H2O are hindered too much. In 5678 of our rev-vdW-DF2 calculations of a fragment or a saddle in a layer of another, made after this rule was chosen, the mean rise was 0.52 eV, and 0.80 eV by this rule, whose mean error was 0.50 eV (77% of the rises' mean size). 40% of those layers were of O, CO, Cl or F, and 75% on pure metals. A full layer can jam, since a step's products need their whole size in it, which can give a false lack of growth. Growth can be very sensitive to those sizes: making one residue 7% smaller cut one cycle's a hundredfold, and giving fragments that differ only in H their own sizes, in place of one, moved some onsets by over 200 K, in several functionals alike. The model also assumes that H crowds only H, that bare metal atoms crowd only each other, that a co-reactant's own O, N, halogen, Si, B, Al or Zn species crowd only each other (but for O beside a halide or oxide precursor), and that all the rest crowd each other. In DFT's layers those groups do crowd each other. The assumption stands in for a real layer's defects and for reactions on top of it, so the groups' amounts can add up to more than a real face holds. One further run has a single group. Where a layer was calculated in two cells, and its lone fragment binds more strongly in the wider one than in the narrower, that gain is left out, as is any smaller repulsion."}, "checks_against_measurements": ["This model missed our pass mark against published processes (70% of each outcome right, and temperatures within 50 K, better than guessing their median and 75% in order). So did an earlier version, whose cases guided its changes. It ran at its own doses, on flat faces, and is fitted to no case, but wasn't built blind to any. Growth counted, self-limited or not, at any temperature that the paper tried, unless one foreign solid stayed favoured. The figures are rev-vdW-DF2's. Its new cases are too few for a pass. Of 6 processes that grew the metal, it grew it in 3, but all of those are just old cases with one more dose. In 6 that grew an oxide or a nitride, it grew no metal, but nothing else either. For 7 precursors, its temperatures of decomposition were a mean 219 K from the published ones (42% of the absolute temperature; +162 K with its sign), or 120 K (23%; +40 K) if their carbon can become graphite, against 85 K for guessing their median. Many of the published ones are only upper bounds, and one is disputed. On the old cases, which are no test of the changes, it grew the metal in 19 of the 24 that did (RPBE in 4, and rev-vdW-DF2 in 2 if every adsorbate crowds every other), and wrongly in 3 of the 11 that didn't. It was off by 78 K (16%; +58 K) in 18 lowest reported temperatures of growth, against 47 K for guessing, and by 267 K (50%; +255 K) in 8 of decomposition, or 126 K (24%; +37 K) with graphite, against 86 K. Temperatures outside 50 to 650 °C count as those ends, and without graphite 9 of the 15 precursors didn't decompose below 650 °C. Most of the processes that grew the metal burn the ligands of Ru, Rh or Ir, and none confirms the model's growth from a chloride, or of a silicide or an aluminide.", "Against the tabulated enthalpies of 26 whole reactions of 12 precursors (halides, carbonyls and RuO₄), for each molecule of precursor, the mean absolute error was 1.57 eV (47% of the mean size) in rev-vdW-DF2, 1.59 (47%) in r²SCAN+rVV10, 1.94 (57%) in optB88-vdW and 1.76 (52%) in RPBE. Every one was too far uphill in every method, so the methods' spread doesn't show this error. VASP repeated three of them in all but RPBE, and was a further 0.05 to 0.36 eV uphill (2% to 13% of the error). In rev-vdW-DF2, 93 differences between them of over 0.3 eV (5.1 on average) were 15% off, and 95% had the right sign. So rev-vdW-DF2 missed our pass mark (0.5 eV and 15%). For 3 that burn two precursors' ligands, the mean absolute error was 5.53 eV (8.9% of the mean size) in rev-vdW-DF2, 4.46 (7.1%) in r²SCAN+rVV10, 5.67 (9.1%) in optB88-vdW and 4.88 (7.8%) in RPBE. So rev-vdW-DF2 missed our pass mark (the same).", "Against 15 barriers of small molecules on Ru, Rh, Ir and NiAl, derived from measurements (three are those of functionals that match molecular beams, one of them RPBE), the mean absolute error was 0.41 eV (46% of the mean size) in rev-vdW-DF2, 0.50 (55%) in r²SCAN+rVV10, 0.35 (39%) in optB88-vdW and 0.16 (18%) in RPBE. On average rev-vdW-DF2 put the 7 from the gas 0.56 eV (77%) too low, the 5 splittings on the surface 0.29 eV (31%) too low and the 3 recombinations 0.28 eV (22%) too high. In rev-vdW-DF2, 29 differences between them of over 0.2 eV (0.87 on average) were 58% off, and 86% had the right sign. So rev-vdW-DF2 missed our pass mark (0.2 eV and 25%, with differences under 50% off and 85% right in sign). RPBE met it. Trends between faces are barely tested. No measured case had a halogen, a precursor or a large ligand, or was on Mo or a silicide.", "Against 9 binding energies of H, O and small molecules on Ru, Rh and Ir, derived from measurements, the mean absolute error was 0.33 eV (29% of the mean size) in rev-vdW-DF2, 0.49 (43%) in r²SCAN+rVV10, 0.33 (29%) in optB88-vdW and 0.29 (25%) in RPBE. In rev-vdW-DF2, all of them were too strong. RPBE's error is mostly that of NH₃ and two alkanes, which it binds too weakly or not at all. In rev-vdW-DF2, 7 differences between them of over 0.2 eV (0.61 on average) were 25% off, and 100% had the right sign. So rev-vdW-DF2 missed our pass mark (0.2 eV and 25%, with differences under 50% off and 85% right in sign). Trends between faces are barely tested. No measured case had a halogen, a precursor or a large ligand, or was on Mo or a compound."], "this_network": {"fragments": 99, "steps": {"with a saddle": 146, "with no saddle on their lowest proposed path": 5, "with an estimated top": 5, "dropped, since a fragment of theirs falls apart by itself": 2}, "layers": 23}, "how_steps_are_given": "Each functional's list is the reaction energy and the barrier (electronic, in eV), and log10 of the rate constant per second at 200, 300 and 400 °C. All are for the bare face, and count from reactants that lie apart, so crowding changes them. A rate is the constant times each reactant's coverage, and a landing's is for one site at its dose's pressure. The bonds and the prefactor are rev-vdW-DF2's, and the prefactor goes with the electronic barrier at 300 °C. The lists of fastest steps rank only scissions, chosen transfers and desorption, and not additions or most other reverse steps, which may be faster.", "cycle": {"simulation": "rev-vdW-DF2's at 475 °C", "outcome": "self-limited growth, off the film's composition, with solid SiO2 favoured", "its last cycle's balance for each Ni atom, to two figures, without traces but with side reactions, which an endless supply of gas can make huge": "Ni(dmap)2(g) + 7.5 SiCl4(g) + 7.1 H2(g) → 0.013 Ni3Si2(s) + 0.47 Ni2Si(s) + CH3N(CH3)CH2C(CH3)O(g) + 0.22 CH3CHCH2(g) + 0.98 CH3NCH2(g) + 7 SiCl2(g) + 0.19 HCHO(g) + 0.86 C2H2(g) + 0.33 CH3(g) + 16 HCl(g) + 0.78 H2O(g)", "route": "One closed route along that cycle's net flows, for one unit of Ni2Si. Others run beside it, so its net reaction needn't be the balance. On balance this route takes up no H2.", "net": {"reaction": "2 Ni(dmap)2(g) + 2 SiCl4(g) → Ni2Si(s) + 2 CH3N(CH3)CH2C(CH3)O(g) + 2 CH3NCH2(g) + SiCl2(g) + 3 C2H2(g) + 6 HCl(g) + 2 H2O(g)", "electronic energy, and free energy at 200, 300 and 400 °C with each gas at 1 bar, in eV": {"rev-vdW-DF2": [15.22, 3.88, 1.81, -0.26], "r²SCAN+rVV10": [17.23, 5.88, 3.81, 1.74], "optB88-vdW": [15.63, 4.29, 2.22, 0.15], "RPBE": [11.7, 0.35, -1.72, -3.79]}, "agreement": "The functionals disagree on the sign at 300 °C, where they differ by up to 5.53 eV, or 231% of its mean size.", "by_other_methods": {"about": "Enthalpy at 298 K, partly from measurement. The gases and the solid's free atoms are in each method, in Gaussians, with rev-vdW-DF2's vibrations. The atoms condense by their elements' measured enthalpies of sublimation (CRC Handbook, 2000), and a compound forms from its elements in rev-vdW-DF2. It has no spin–orbit coupling, whose lowering of a heavy atom would put deposition further downhill. No rate or simulation uses it. Against the tabulated enthalpies of 12 reductions of gaseous halides and oxides by H₂, the mean absolute error was 0.46 eV (20% of the mean size) in ωB97M-V, 0.55 (23%) in ωB97M(2) and 0.35 (15%) in CCSD(T). So ωB97M-V missed our pass mark (0.5 eV and 15%). On the 26 reactions by which the slabs' methods were checked, the mean absolute error was 0.72 eV (21% of the mean size) in ωB97M-V, 0.85 (25%) in ωB97M(2) and 0.32 (9.4%) in CCSD(T). On the 3 that burn ligands, the mean absolute error was 1.68 eV (2.7% of the mean size) in ωB97M-V, 1.68 (2.7%) in ωB97M(2) and 0.32 (2.1%) in CCSD(T) (on the 1 that gave a value). No scored case had Rh or Ir. The double hybrid ωB97M(2) can break down on Ni and Co complexes: it gives 4.0 eV for Ni(CO)4 → Ni + 4 CO, over twice CCSD(T)'s 1.9. No scored case had Co.", "enthalpy_at_25_°C_eV": {"CCSD(T)": 14.74, "ωB97M-V": 13.78, "ωB97M(2)": 15.59}}}, "doses": [{"dose": "Ni(dmap)2", "sum": "1/2 Ni3Si2(s) + 2 Ni(dmap)2(g) → Ni2Si(s) + 3/2 Ni* + 2 CH3N(CH3)CH2C(CH3)O(g) + 2 CH3NCH2(g) + 3 C2H2(g) + 5 H2(g) + 2 O*", "steps": [{"step": "Ni(dmap)2(g) → Ni(dmap)2*", "times": "2", "rev-vdW-DF2": [-1.5, 0.0, 3.7, 3.7, 3.6], "r²SCAN+rVV10": [-1.72, 0.0, 3.7, 3.7, 3.6], "optB88-vdW": [-1.69, 0.0, 3.7, 3.7, 3.6], "RPBE": [0.05, 0.05, -3.4, -3.0, -2.7]}, {"step": "Ni(dmap)2* → Ni(CH3N(CH3)CH2C(CH3)O)(dmap)* + H*", "times": "2", "note": "Its top isn't a converged saddle, but is held where a learned potential's was.", "rev-vdW-DF2": [-1.56, 0.63, 9.0, 9.9, 10.6], "r²SCAN+rVV10": [-1.64, 0.41, 11.4, 11.9, 12.3], "optB88-vdW": [-1.55, 0.57, 9.7, 10.5, 11.0], "RPBE": [-0.99, 0.69, 8.4, 9.4, 10.1], "log10_prefactor": 15.5}, {"step": "Ni(CH3N(CH3)CH2C(CH3)O)(dmap)* → Ni(dmap)* + CH3N(CH3)CH2C(CH3)O*", "times": "2", "rev-vdW-DF2": [-1.32, 9.0, 9.7, 10.2], "r²SCAN+rVV10": [-1.32, 0.45, 8.2, 9.0, 9.6], "optB88-vdW": [-1.23, 0.39, 8.9, 9.6, 10.1], "RPBE": [-1.33, 0.4, 8.7, 9.5, 10.0], "bonds_at_the_saddle": "Ni–O 2.02 Å", "log10_prefactor": 13.0}, {"step": "Ni(dmap)* → Ni* + dmap*", "times": "2", "note": "Its lowest proposed path had no saddle. Any further barrier is the height of a pose on that path over the lowest one.", "rev-vdW-DF2": [0.15, 0.58, 8.5, 9.6, 10.4], "r²SCAN+rVV10": [0.15, 0.64, 7.9, 9.1, 10.0], "optB88-vdW": [0.18, 0.56, 8.7, 9.8, 10.6], "RPBE": [0.2, 0.3, 10.8, 11.3, 11.6], "log10_prefactor": 14.7}, {"step": "dmap* → CH3N(CH3)CHCH(CH3)O* + H*", "times": "2", "rev-vdW-DF2": [0.61, 1.4, 1.0, 3.3, 5.0], "r²SCAN+rVV10": [0.58, 1.5, 0.0, 2.5, 4.3], "optB88-vdW": [0.56, 1.38, 1.2, 3.6, 5.2], "RPBE": [0.48, 1.07, 4.5, 6.3, 7.5], "bonds_at_the_saddle": "C–H 2.03 Å", "log10_prefactor": 15.7}, {"step": "CH3N(CH3)CHCH(CH3)O* → CH3N(CH2)CHCH(CH3)O* + H*", "times": "2", "note": "Its lowest proposed path had no saddle. Any further barrier is the height of a pose on that path over the lowest one.", "rev-vdW-DF2": [-0.25, 0.82, 5.1, 6.5, 7.5], "r²SCAN+rVV10": [-0.42, 0.79, 5.4, 6.8, 7.8], "optB88-vdW": [-0.24, 0.83, 4.9, 6.4, 7.5], "RPBE": [-0.11, 0.89, 4.4, 6.0, 7.1], "log10_prefactor": 13.7}, {"step": "CH3N(CH2)CHCH(CH3)O* → CH3CH(O)CHN(CH2)CH2* + H*", "times": "2", "rev-vdW-DF2": [-0.01, 0.86, 4.3, 5.7, 6.7], "r²SCAN+rVV10": [-0.05, 0.83, 4.6, 5.9, 6.8], "optB88-vdW": [-0.05, 0.85, 4.4, 5.8, 6.7], "RPBE": [0.04, 0.94, 3.5, 5.0, 6.1], "bonds_at_the_saddle": "C–H 1.86 Å", "log10_prefactor": 13.2}, {"step": "CH3CH(O)CHN(CH2)CH2* → CH3CHCHN(CH2)CH2* + O*", "times": "2", "rev-vdW-DF2": [0.14, 1.05, 2.9, 4.8, 6.2], "r²SCAN+rVV10": [0.13, 1.07, 2.7, 4.7, 6.0], "optB88-vdW": [0.09, 1.04, 3.0, 4.9, 6.2], "RPBE": [0.03, 1.2, 1.3, 3.5, 5.0], "bonds_at_the_saddle": "C–O 2.02 Å", "log10_prefactor": 14.1}, {"step": "CH3N(CH3)CH2C(CH3)O* → CH3N(CH3)CH2C(CH3)O(g)", "times": "2", "rev-vdW-DF2": [1.9, 1.9, 1.4, 4.7, 7.0], "r²SCAN+rVV10": [2.09, 2.09, -0.7, 3.0, 5.6], "optB88-vdW": [2.01, 2.01, 0.3, 3.8, 6.2], "RPBE": [0.32, 0.32, 13.0, 13.1, 13.1], "log10_prefactor": 21.4}, {"step": "CH3CHCHN(CH2)CH2* → CH2CHCHN(CH2)CH2* + H*", "times": "2", "rev-vdW-DF2": [0.62, 1.22, 1.5, 3.6, 5.0], "r²SCAN+rVV10": [0.58, 1.3, 0.7, 2.9, 4.4], "optB88-vdW": [0.56, 1.2, 1.8, 3.7, 5.1], "RPBE": [0.68, 1.16, 2.2, 4.1, 5.4], "bonds_at_the_saddle": "C–H 1.65 Å", "log10_prefactor": 14.3}, {"step": "CH2CHCHN(CH2)CH2* → CH2NCH2* + CH2CHCH*", "times": "2", "rev-vdW-DF2": [0.0, 1.41, -0.2, 2.2, 4.0], "r²SCAN+rVV10": [-0.12, 1.51, -1.4, 1.3, 3.1], "optB88-vdW": [-0.03, 1.39, 0.0, 2.4, 4.1], "RPBE": [-0.05, 1.33, 0.6, 2.9, 4.5], "bonds_at_the_saddle": "C–N 2.02 Å", "log10_prefactor": 14.6}, {"step": "CH2CHCH* → C2H2* + CH2*", "times": "2", "rev-vdW-DF2": [0.93, 1.98, -7.1, -3.6, -1.1], "r²SCAN+rVV10": [0.99, 2.15, -8.9, -5.0, -2.3], "optB88-vdW": [0.99, 1.96, -6.9, -3.4, -0.9], "RPBE": [1.16, 2.13, -8.7, -4.9, -2.2], "bonds_at_the_saddle": "C–C 2.38 Å", "log10_prefactor": 13.9}, {"step": "2 Ni3Si2(s) → 3 Ni2Si(s) + Si*", "times": "1/4", "reaction_energy_eV": {"rev-vdW-DF2": 0.36, "r²SCAN+rVV10": 0.49, "optB88-vdW": 0.22, "RPBE": 0.26}}, {"step": "CH2* → CH* + H*", "times": "2", "rev-vdW-DF2": [0.52, 1.53, -1.7, 0.9, 2.7], "r²SCAN+rVV10": [0.57, 1.66, -3.1, -0.3, 1.7], "optB88-vdW": [0.45, 1.55, -1.9, 0.7, 2.6], "RPBE": [0.48, 1.54, -1.8, 0.7, 2.6], "bonds_at_the_saddle": "C–H 1.63 Å", "log10_prefactor": 14.3}, {"step": "CH2NCH2* + H* → CH3NCH2*", "times": "2", "rev-vdW-DF2": [-0.17, 0.61, 7.0, 8.1, 8.9], "r²SCAN+rVV10": [0.0, 0.78, 5.1, 6.5, 7.5], "optB88-vdW": [-0.22, 0.59, 7.2, 8.2, 9.0], "RPBE": [-0.42, 0.47, 8.4, 9.3, 9.9], "bonds_at_the_saddle": "C–H 1.77 Å", "log10_prefactor": 13.4}, {"step": "CH3NCH2* → CH3NCH2(g)", "times": "2", "rev-vdW-DF2": [1.36, 1.36, 3.8, 6.1, 7.8], "r²SCAN+rVV10": [1.5, 1.5, 2.3, 4.9, 6.7], "optB88-vdW": [1.41, 1.41, 3.2, 5.7, 7.4], "RPBE": [0.59, 0.59, 11.9, 12.9, 13.1], "log10_prefactor": 18.1}, {"step": "2 CH* → C2H2*", "rev-vdW-DF2": [-1.15, 0.94, 3.5, 5.2, 6.4], "r²SCAN+rVV10": [-1.45, 0.92, 3.7, 5.4, 6.6], "optB88-vdW": [-1.03, 1.02, 2.6, 4.5, 5.8], "RPBE": [-1.06, 0.98, 3.1, 4.9, 6.1], "bonds_at_the_saddle": "C–C 2.46 Å", "log10_prefactor": 13.5}, {"step": "C2H2* → C2H2(g)", "times": "3", "rev-vdW-DF2": [1.91, 1.91, -2.3, 1.1, 3.5], "r²SCAN+rVV10": [2.12, 2.12, -4.6, -0.8, 1.9], "optB88-vdW": [1.86, 1.86, -1.7, 1.6, 3.9], "RPBE": [1.28, 1.28, 4.4, 6.7, 8.2], "log10_prefactor": 17.9}, {"step": "2 H* → H2*", "times": "5", "rev-vdW-DF2": [0.52, 1.32, 0.0, 2.3, 3.9], "r²SCAN+rVV10": [0.79, 1.58, -2.8, 0.0, 1.9], "optB88-vdW": [0.54, 1.36, -0.5, 1.9, 3.5], "RPBE": [0.45, 1.36, -0.5, 1.9, 3.5], "bonds_at_the_saddle": "H–H 1.08 Å", "log10_prefactor": 13.9}, {"step": "H2* → H2(g)", "times": "5", "rev-vdW-DF2": [0.05, 0.05, 11.3, 11.2, 11.1], "r²SCAN+rVV10": [0.04, 0.04, 11.4, 11.3, 11.2], "optB88-vdW": [0.06, 0.06, 11.1, 11.1, 11.0], "RPBE": [-0.02, 0.0, 12.0, 11.8, 11.6], "log10_prefactor": 11.6}, {"step": "Ni* → Ni(s)", "times": "1/2", "reaction_energy_eV": {"rev-vdW-DF2": 0.28, "r²SCAN+rVV10": 0.28, "optB88-vdW": 0.23, "RPBE": 0.4}}, {"step": "1/2 Ni(s) + Si* → 1/2 NiSi2(s)", "reaction_energy_eV": {"rev-vdW-DF2": -0.59, "r²SCAN+rVV10": -0.73, "optB88-vdW": -0.47, "RPBE": -0.49}}, {"step": "2/3 NiSi2(s) → 1/3 Ni2Si(s) + Si*", "times": "3/4", "reaction_energy_eV": {"rev-vdW-DF2": 0.22, "r²SCAN+rVV10": 0.38, "optB88-vdW": 0.13, "RPBE": 0.14}}]}, {"dose": "SiCl4", "sum": "3/2 Ni* + 2 SiCl4(g) → 1/2 Ni3Si2(s) + SiCl2(g) + 6 Cl*", "steps": [{"step": "SiCl4(g) → SiCl4*", "times": "2", "rev-vdW-DF2": [-0.4, 0.0, 4.8, 4.8, 4.7], "r²SCAN+rVV10": [-0.42, 0.0, 4.8, 4.8, 4.7], "optB88-vdW": [-0.52, 0.0, 4.8, 4.8, 4.7], "RPBE": [0.23, 0.23, -1.0, -0.3, 0.2]}, {"step": "SiCl4* → SiCl3* + Cl*", "times": "2", "rev-vdW-DF2": [-1.06, 0.61, 5.9, 7.0, 7.8], "r²SCAN+rVV10": [-1.16, 0.79, 4.0, 5.4, 6.4], "optB88-vdW": [-1.07, 0.62, 5.8, 7.0, 7.8], "RPBE": [-0.8, 1.05, 1.3, 3.2, 4.5], "bonds_at_the_saddle": "Si–Cl 2.27 Å", "log10_prefactor": 12.4}, {"step": "SiCl3* → SiCl2* + Cl*", "times": "2", "rev-vdW-DF2": [0.07, 0.85, 3.6, 5.1, 6.2], "r²SCAN+rVV10": [0.15, 1.01, 1.8, 3.7, 5.0], "optB88-vdW": [0.09, 0.93, 2.7, 4.4, 5.6], "RPBE": [0.03, 1.05, 1.4, 3.3, 4.7], "bonds_at_the_saddle": "Si–Cl 2.32 Å", "log10_prefactor": 12.6}, {"step": "SiCl2* → SiCl* + Cl*", "rev-vdW-DF2": [-0.21, 0.19, 10.7, 11.0, 11.2], "r²SCAN+rVV10": [-0.26, 0.22, 10.4, 10.8, 11.0], "optB88-vdW": [-0.19, 0.22, 10.3, 10.7, 11.0], "RPBE": [-0.19, 0.22, 10.3, 10.7, 11.0], "bonds_at_the_saddle": "Si–Cl 2.41 Å", "log10_prefactor": 12.7}, {"step": "SiCl2* → SiCl2(g)", "rev-vdW-DF2": [1.76, 1.76, -0.9, 2.1, 4.2], "r²SCAN+rVV10": [2.03, 2.03, -3.8, -0.3, 2.2], "optB88-vdW": [1.78, 1.78, -1.1, 1.9, 4.1], "RPBE": [1.18, 1.18, 5.2, 7.2, 8.5], "log10_prefactor": 17.6}, {"step": "SiCl* → Cl* + Si*", "rev-vdW-DF2": [-0.56, 0.34, 9.0, 9.7, 10.1], "r²SCAN+rVV10": [-0.58, 0.38, 8.5, 9.2, 9.7], "optB88-vdW": [-0.59, 0.35, 8.9, 9.5, 10.0], "RPBE": [-0.55, 0.43, 8.1, 8.9, 9.4], "bonds_at_the_saddle": "Si–Cl 3.57 Å", "log10_prefactor": 12.6}, {"step": "Ni* → Ni(s)", "times": "3/2", "values": "as above"}, {"step": "1/2 Ni(s) + Si* → 1/2 NiSi2(s)", "times": "3", "values": "as above"}, {"step": "3/4 NiSi2(s) → 1/4 Ni3Si2(s) + Si*", "times": "2", "reaction_energy_eV": {"rev-vdW-DF2": 0.2, "r²SCAN+rVV10": 0.36, "optB88-vdW": 0.12, "RPBE": 0.12}}]}, {"dose": "H2", "sum": "5 H2(g) + 6 Cl* + 2 O* → 6 HCl(g) + 2 H2O(g)", "steps": [{"step": "H2(g) → H2*", "times": "5", "rev-vdW-DF2": [-0.05, 0.0, 5.8, 5.7, 5.7], "r²SCAN+rVV10": [-0.04, 0.0, 5.8, 5.7, 5.7], "optB88-vdW": [-0.06, 0.0, 5.8, 5.7, 5.7], "RPBE": [0.02, 0.02, 5.8, 5.7, 5.7]}, {"step": "H2* → 2 H*", "times": "5", "rev-vdW-DF2": [-0.52, 0.8, 1.8, 3.0, 3.9], "r²SCAN+rVV10": [-0.79, 0.79, 1.9, 3.2, 4.0], "optB88-vdW": [-0.54, 0.83, 1.5, 2.8, 3.7], "RPBE": [-0.45, 0.91, 0.6, 2.1, 3.1], "bonds_at_the_saddle": "H–H 1.08 Å", "log10_prefactor": 10.1}, {"step": "Cl* + H* → HCl*", "times": "6", "rev-vdW-DF2": [1.38, 1.63, -3.2, -0.4, 1.7], "r²SCAN+rVV10": [1.62, 1.89, -6.0, -2.6, -0.3], "optB88-vdW": [1.44, 1.69, -3.9, -0.9, 1.2], "RPBE": [1.24, 1.66, -3.6, -0.6, 1.4], "bonds_at_the_saddle": "Cl–H 1.53 Å", "log10_prefactor": 14.0}, {"step": "HCl* → HCl(g)", "times": "6", "rev-vdW-DF2": [0.2, 0.2, 12.0, 12.2, 12.3], "r²SCAN+rVV10": [0.2, 0.2, 12.0, 12.2, 12.3], "optB88-vdW": [0.23, 0.23, 11.7, 11.9, 12.1], "RPBE": [-0.01, 0.0, 13.0, 13.1, 13.1], "log10_prefactor": 13.9}, {"step": "H* + O* → OH*", "times": "2", "rev-vdW-DF2": [-0.78, 0.72, 5.7, 6.9, 7.8], "r²SCAN+rVV10": [-0.86, 0.81, 4.8, 6.1, 7.1], "optB88-vdW": [-0.68, 0.81, 4.7, 6.1, 7.1], "RPBE": [-0.75, 0.88, 4.0, 5.5, 6.6], "bonds_at_the_saddle": "O–H 1.48 Å", "log10_prefactor": 13.3}, {"step": "OH* + H* → H2O*", "times": "2", "rev-vdW-DF2": [1.16, 1.65, -4.2, -1.2, 0.8], "r²SCAN+rVV10": [1.35, 1.85, -6.3, -3.0, -0.6], "optB88-vdW": [1.26, 1.77, -5.5, -2.4, -0.1], "RPBE": [1.13, 1.73, -5.1, -2.0, 0.2], "bonds_at_the_saddle": "O–H 1.32 Å", "log10_prefactor": 13.2}, {"step": "H2O* → H2O(g)", "times": "2", "rev-vdW-DF2": [0.26, 0.26, 12.7, 13.0, 13.1], "r²SCAN+rVV10": [0.35, 0.35, 11.8, 12.2, 12.5], "optB88-vdW": [0.25, 0.25, 12.9, 13.1, 13.1], "RPBE": [-0.05, 0.0, 13.0, 13.1, 13.1], "log10_prefactor": 15.3}]}]}, "competing_reactions": {"fastest_steps_of_each_reactant_and_ligand": {"Ni(dmap)2*": [{"step": "Ni(dmap)2* → Ni(CH3N(CH3)CH2C(CH3)O)(dmap)* + H*", "values": "as above"}, {"step": "Ni(dmap)2* → Ni(dmap)* + dmap*", "rev-vdW-DF2": [-3.48, 0.68, 6.1, 7.3, 8.2], "r²SCAN+rVV10": [-3.6, 0.48, 8.3, 9.1, 9.7], "optB88-vdW": [-3.34, 0.61, 6.8, 7.9, 8.7], "RPBE": [-3.08, 0.76, 5.3, 6.6, 7.6], "bonds_at_the_saddle": "Ni–N 2.08 Å", "log10_prefactor": 13.3}, {"step": "Ni(dmap)2* → Ni(dmap)2(g)", "rev-vdW-DF2": [1.5, 1.5, 3.5, 6.0, 7.8], "r²SCAN+rVV10": [1.72, 1.72, 1.2, 4.1, 6.2], "optB88-vdW": [1.69, 1.69, 1.5, 4.4, 6.4], "RPBE": [-0.05, 0.0, 13.0, 13.1, 13.1], "log10_prefactor": 19.3}], "SiCl4*": [{"step": "SiCl4* → SiCl4(g)", "rev-vdW-DF2": [0.4, 0.4, 12.0, 12.6, 12.9], "r²SCAN+rVV10": [0.42, 0.42, 11.8, 12.4, 12.8], "optB88-vdW": [0.52, 0.52, 10.8, 11.6, 12.1], "RPBE": [-0.23, 0.0, 13.0, 13.1, 13.1], "log10_prefactor": 16.1}, {"step": "SiCl4* → SiCl3* + Cl*", "values": "as above"}], "H2*": [{"step": "H2* → H2(g)", "values": "as above"}, {"step": "H2* → 2 H*", "values": "as above"}], "dmap*": [{"step": "dmap* → CH3N(CH3)CHCH(CH3)O* + H*", "values": "as above"}, {"step": "dmap* → CH3N(CH3)CH2C(CH3)O* + H*", "rev-vdW-DF2": [0.61, 1.6, -1.9, 0.8, 2.7], "r²SCAN+rVV10": [0.63, 1.58, -1.7, 0.9, 2.8], "optB88-vdW": [0.57, 1.58, -1.8, 0.9, 2.8], "RPBE": [0.76, 1.6, -1.9, 0.8, 2.7], "bonds_at_the_saddle": "C–H 2.25 Å", "log10_prefactor": 14.8}]}, "the_precursor_alone": {"about": "One dose and purge of the precursor on the clean face at 400 °C, in rev-vdW-DF2's simulation.", "gases_given_off_less_taken_up_per_nm2": {"H2(g)": 11, "CH3NCH2(g)": 10, "Ni(dmap)2(g)": -10, "CH3N(CH3)CH2C(CH3)O(g)": 10, "CH3CHCH2(g)": 9.8, "C2H2(g)": 0.2, "C2H4(g)": 0.029}, "left_on_each_nm2": {"O*": 10, "CH2CHCH*": 0.27}, "one_of_its_routes": "1/3 NiSi2(s) + Ni(dmap)2(g) → 2/3 Ni2Si(s) + CH3N(CH3)CH2C(CH3)O(g) + CH3CHCH2(g) + CH3NCH2(g) + H2(g) + O*", "steps": [{"step": "Ni(dmap)2(g) → Ni(dmap)2*", "values": "as above"}, {"step": "Ni(dmap)2* → Ni(CH3N(CH3)CH2C(CH3)O)(dmap)* + H*", "values": "as above"}, {"step": "Ni(CH3N(CH3)CH2C(CH3)O)(dmap)* → Ni(dmap)* + CH3N(CH3)CH2C(CH3)O*", "values": "as above"}, {"step": "Ni(dmap)* → Ni* + dmap*", "values": "as above"}, {"step": "dmap* → CH3N(CH3)CHCH(CH3)O* + H*", "values": "as above"}, {"step": "CH3N(CH3)CHCH(CH3)O* → CH3N(CH2)CHCH(CH3)O* + H*", "values": "as above"}, {"step": "CH3N(CH2)CHCH(CH3)O* → CH3CH(O)CHN(CH2)CH2* + H*", "values": "as above"}, {"step": "CH3CH(O)CHN(CH2)CH2* → CH3CHCHN(CH2)CH2* + O*", "values": "as above"}, {"step": "CH3N(CH3)CH2C(CH3)O* → CH3N(CH3)CH2C(CH3)O(g)", "values": "as above"}, {"step": "CH3CHCHN(CH2)CH2* → CH2CHCHN(CH2)CH2* + H*", "values": "as above"}, {"step": "CH2CHCHN(CH2)CH2* → CH2NCH2* + CH2CHCH*", "values": "as above"}, {"step": "CH2NCH2* + H* → CH3NCH2*", "values": "as above"}, {"step": "CH2CHCH* + H* → CH3CHCH*", "rev-vdW-DF2": [-0.1, 0.98, 2.8, 4.6, 5.9], "r²SCAN+rVV10": [0.04, 1.16, 0.9, 3.0, 4.5], "optB88-vdW": [-0.08, 1.03, 2.3, 4.2, 5.5], "RPBE": [-0.33, 1.03, 2.3, 4.2, 5.5], "bonds_at_the_saddle": "C–H 1.74 Å", "log10_prefactor": 13.2}, {"step": "CH3CHCH* + H* → CH3CHCH2*", "rev-vdW-DF2": [-0.3, 1.04, 1.2, 3.0, 4.3], "r²SCAN+rVV10": [-0.2, 1.16, -0.1, 1.9, 3.4], "optB88-vdW": [-0.26, 1.16, -0.1, 1.9, 3.4], "RPBE": [-0.08, 1.38, -2.4, 0.0, 1.7], "bonds_at_the_saddle": "C–H 1.70 Å", "log10_prefactor": 12.2}, {"step": "CH3CHCH2* → CH3CHCH2(g)", "rev-vdW-DF2": [1.07, 1.07, 7.2, 9.0, 10.3], "r²SCAN+rVV10": [1.23, 1.23, 5.4, 7.6, 9.1], "optB88-vdW": [1.1, 1.1, 6.8, 8.7, 10.1], "RPBE": [0.33, 0.33, 13.0, 13.1, 13.1], "log10_prefactor": 18.4}, {"step": "CH3NCH2* → CH3NCH2(g)", "values": "as above"}, {"step": "2 H* → H2*", "values": "as above"}, {"step": "H2* → H2(g)", "values": "as above"}, {"step": "Ni* → Ni(s)", "values": "as above"}, {"step": "2/3 NiSi2(s) → 1/3 Ni2Si(s) + Si*", "times": "2", "values": "as above"}, {"step": "1/2 Ni(s) + Si* → 1/2 NiSi2(s)", "times": "2", "values": "as above"}]}, "by_thermodynamics": {"about": "Each reactant's most favourable overall reaction by itself or with the film, whatever its rate, among the calculated solids and this network's gases, by rev-vdW-DF2's free energy at 300 °C.", "Ni(dmap)2": {"reaction": "27/2 NiSi2(s) + Ni(dmap)2(g) → 1/2 Si3N4(s) + 29/2 NiSi(s) + SiO2(s) + 10 SiC(s) + 12 H2(g)", "electronic energy, and free energy at 200, 300 and 400 °C with each gas at 1 bar, in eV": {"rev-vdW-DF2": [-12.47, -20.58, -21.72, -22.88], "r²SCAN+rVV10": [-12.01, -20.13, -21.27, -22.43], "optB88-vdW": [-14.07, -22.19, -23.32, -24.49], "RPBE": [-8.52, -16.64, -17.78, -18.94]}, "agreement": "The functionals agree on the sign at 300 °C, where they differ by up to 5.54 eV, or 26% of its mean size."}, "SiCl4": "none", "H2": "none"}, "decomposition_in_the_gas": {"method": "Single points in Gaussian bases in our DFT code, on PBE0-D3(BJ) structures, for the single steps that a search with the learned potential OrbMol-v2 found likeliest. Saddles have transition-state theory's rates, and bonds that break without one a ceiling, from rejoining at every collision. The rates are for 10 Pa of the vapour in 100 Pa of N2, and are forward ones alone, so less is lost where the products rejoin. Surfaces, chains and routes of several steps aren't counted, and can be far faster. Against 5 measured rates of silanes' and aluminium alkyls' eliminations at high pressure, the rates were off by a mean factor of 18.1 in ωB97M-V, 19.8 in PBE0-D3(BJ) and 86.0 in r²SCAN-D4. As free-energy barriers, in ωB97M-V, 8 differences between them of over 0.2 eV (0.68 on average) were 29% off, and 100% had the right sign. So ωB97M-V missed our pass mark (tenfold, with differences under 50% off and 85% right in sign). No transition metal's rate was checked, nor the slowing at low pressure. These rates aren't in the simulation.", "Ni(dmap)2": {"fastest_at_400_°C": "Ni(dmap)2 → NiH(dmap) + CH3N(CH3)CH2C(CH3)O", "doubts": ["Some of these results are doubtful; see the notes after them."], "log10 of the calculated channels' forward rate per second at 200, 300 and 400 °C": {"ωB97M-V": [-4.7, -1.4, 0.9], "PBE0-D3(BJ)": [-3.3, -0.3, 1.9], "r²SCAN-D4": [-3.3, 0.2, 2.5], "ωB97M(2)": [-8.7, -3.2, 0.1], "CCSD(T)": [-6.8, -1.6, 0.8]}, "notes_on_the_results": {"doubts": ["The total lacks Ni(dmap)2 → Ni(dmap)(CH3) + CH3N(CH3)CH2CHO, which has no rate but may be faster.", "The fastest channel, Ni(dmap)2 → NiH(dmap) + CH3N(CH3)CH2C(CH3)O, needs a change of spin, so its real rate may be lower by many powers of ten.", "ωB97M-V's energy of Ni(dmap)2 → NiH(dmap) + CH3N(CH3)CH2C(CH3)O is 44 kJ/mol below CCSD(T)'s 293 (both electronic), so the main value is unsure.", "The energy of Ni(dmap)2 → NiH(dmap) + CH3N(CH3)CH2C(CH3)O by ωB97M(2) lies 49 kJ/mol outside the other functionals' 243 to 262 (all electronic). Either side may be wrong."]}}, "SiCl4": {"fastest_at_400_°C": "SiCl4 → SiCl3 + Cl", "log10 of a ceiling on the calculated channels' forward rate per second at 200, 300 and 400 °C": {"ωB97M-V": [-33.7, -25.2, -19.3], "PBE0-D3(BJ)": [-31.8, -23.6, -18.0], "r²SCAN-D4": [-31.6, -23.5, -17.9], "ωB97M(2)": [-33.3, -24.9, -19.1], "CCSD(T)": [-32.7, -24.4, -18.6]}}, "H2": {"fastest_at_400_°C": "H2 → 2 H", "log10 of a ceiling on the calculated channels' forward rate per second at 200, 300 and 400 °C": {"ωB97M-V": [-39.8, -31.6, -25.8], "PBE0-D3(BJ)": [-38.0, -30.1, -24.5], "r²SCAN-D4": [-39.4, -31.3, -25.6], "ωB97M(2)": [-39.8, -31.6, -25.8], "CCSD(T)": [-40.2, -31.9, -26.1]}}}}, "simulated_growth": {"about": "Simulated every 25 °C. Growth is the metal's atoms a nm² in the last cycle, and counts from 0.15. It's unlimited, as in chemical vapour deposition, if it's over 30 or if a dose of the precursor by itself still deposits over a quarter as much after 200 to 1,900 s of it, on the shared steps, which lack any traps or routes that this cycle's add. That deposit may then still be changing, by tenfold or more. What one reactant deposits otherwise is named at about that share, and etching is a net loss of the metal. Such rates assume an endless supply of gas. Self-limited growth needn't be saturated, since the cycle may clear the residues that stop a reactant by itself. A window is where growth is self-limited, the metal's share of the deposit is within 9 at.% of the film's, the precursor doesn't go on depositing with its residues, and no foreign solid is named. One is named only if it's favoured at the end of every dose (in unlimited growth, of the precursor's), among the elements and the incomplete set of compounds, nearly all binary, that were calculated. The face also has to hold over one atom a nm² of each of its foreign elements, even if only in whole ligands, so a solid may be favoured within a window too. Of several, the one that gains most for each of its atoms is named, though another may be more stable. All four functionals put every checked deposition from a halide, a carbonyl or RuO4 too far uphill, by about half of its enthalpy's mean size, so a lack of growth, or etching, may be false even where they agree.", "doubt": "Any metal from the precursor by itself grows at this compound face's rates, though it would soon cover the face, so such growth may be false. The precursor's carbon has no sink in the model's main runs, so any that stays shuts the face, and limits the growth by assumption. A lack of deposition by the precursor alone, or a window's upper end, is therefore no sign that it's stable. In the other limit, if its carbon can also become graphite with no barrier, which may be too easy, the precursor alone still stops up to 650 °C in rev-vdW-DF2. Other residues, or fragments that don't reach bare C, can still shut the face, so that is no sign of stability either. Growth counts as self-limited at 600 to 625 °C in rev-vdW-DF2, though it's unlimited at a lower temperature. Only thresholds tell the two apart, so it may still rise in step with the dose. Near or below the simulated amounts of O*, DFT's layers rebuild the face or react, so their saturation is unsure, and a real face may go on reacting.", "rev-vdW-DF2": {"outcomes": {"50 to 450 °C": "no growth of NiSi2, with solid SiO2 favoured", "475 to 550 °C": "self-limited growth, off the film's composition, with solid SiO2 favoured", "575 °C": "unlimited growth, off the film's composition, with solid SiO2 favoured", "600 to 625 °C": "self-limited growth, off the film's composition, with solid SiO2 favoured", "650 °C": "unlimited growth, off the film's composition, with solid SiO2 favoured"}, "°C": [100, 150, 200, 250, 300, 350, 400], "Ni in a cycle": [0, 0, 0, 0, 0, 0, 0.021], "Si in a cycle": [0, 0, 0.011, 0.0082, 0.017, 0.0052, 0.021], "Ni from the precursor alone, with no sink for its carbon": [0, 0, 0, 0.021, 0, 0, 0.005], "Ni from the precursor alone, if its residues can form solids, and its carbon graphite, with no barrier": [0, 0, 0, 0.021, 0, 0, 0], "still_changing_in_the_last_cycle": "200 to 225 and 300 °C", "earlier_cycles_that_did_grow_where_the_last_doesn't,_if_ten_or_more": {"250 °C": 15, "275 °C": 14, "300 °C": 12}, "C left in broken ligands by its first dose": [6.4, 12, 17, 12, 6.0, 2.5, 0.86], "at_400_°C_where_the_cycles_give_no_growth": {"left_on_each_nm2": {"O*": 11, "Cl*": 0.96, "Si*": 0.074}, "most_limiting_step": "OH* + H* → H2O*, in the dose and purge of H2. Its barrier on the bare face is 1.65 eV. Made ten times faster both ways, it raises the growth a few cycles later from 0.021 to 0.28, the most of 31 tried that pile up no residue. Over the last 20 of 200 more cycles the mean growth is 0.3 with that haste, and 0.021 without."}}, "r²SCAN+rVV10": {"outcomes": {"50 to 450 °C": "no growth of NiSi2, with solid SiO2 favoured", "475 °C": "self-limited growth, with solid SiO2 favoured", "500 to 650 °C": "self-limited growth, off the film's composition, with solid SiO2 favoured"}, "°C": [100, 150, 200, 250, 300, 350, 400], "Ni in a cycle": [0, 0, 0, 0, 0.005, 0.01, 0.038], "Si in a cycle": [0, 0, 0, 0.0082, 0, 0.025, 0.11], "Ni from the precursor alone, with no sink for its carbon": [0, 0, 0, 0, 0.024, 0, 0], "Ni from the precursor alone, if its residues can form solids, and its carbon graphite, with no barrier": [0, 0, 0, 0, 0.024, 0, 0], "still_changing_in_the_last_cycle": "425 °C", "earlier_cycles_that_did_grow_where_the_last_doesn't,_if_ten_or_more": {"300 °C": 20, "325 °C": 13, "350 °C": 13}, "C left in broken ligands by its first dose": [8.9, 10, 20, 19, 16, 5.8, 2.7], "at_400_°C_where_the_cycles_give_no_growth": {"left_on_each_nm2": {"O*": 11, "Cl*": 2.0, "Si*": 0.071}, "most_limiting_step": "OH* + H* → H2O*, in the dose and purge of H2. Its barrier on the bare face is 1.85 eV. Made ten times faster both ways, it raises the growth a few cycles later from 0.038 to 0.43, the most of 21 tried that pile up no residue. Over the last 20 of 200 more cycles the mean growth is 1.8e+02 with that haste, and 0.045 without."}}, "optB88-vdW": {"outcomes": {"50 to 525 °C": "no growth of NiSi2, with solid SiO2 favoured", "550 to 650 °C": "unlimited growth, off the film's composition, with solid SiO2 favoured"}, "°C": [100, 150, 200, 250, 300, 350, 400], "Ni in a cycle": [0, 0, 0.018, 0.0057, 0, 0, 0], "Si in a cycle": [0, 0, 0, 0.0094, 0.033, 0, 0], "Ni from the precursor alone, with no sink for its carbon": [0, 0, 0, 0.027, 0.013, 0.014, 0.019], "Ni from the precursor alone, if its residues can form solids, and its carbon graphite, with no barrier": [0, 0, 0, 0.027, 0.013, 0.014, 0.019], "still_changing_in_the_last_cycle": "225 to 275 and 400 °C", "earlier_cycles_that_did_grow_where_the_last_doesn't,_if_ten_or_more": {"250 °C": 16, "275 °C": 16, "300 °C": 14, "325 °C": 12}, "C left in broken ligands by its first dose": [6.4, 16, 20, 18, 7.1, 6.2, 3.5], "at_400_°C_where_the_cycles_give_no_growth": {"left_on_each_nm2": {"O*": 11, "Cl*": 1.9}, "most_limiting_step": "OH* + H* → H2O*, in the dose and purge of H2. Its barrier on the bare face is 1.77 eV. Made ten times faster both ways, it raises the growth a few cycles later from 0.0015 to 0.0057, the most of 34 tried that pile up no residue. Over the last 20 of 200 more cycles the mean growth is 0.0062 with that haste, and 0.0014 without."}}, "RPBE": {"outcomes": {"50 to 650 °C": "no growth of NiSi2"}, "°C": [100, 150, 200, 250, 300, 350, 400], "Ni in a cycle": [0, 0, 0, 0, 0, 0, 0], "Si in a cycle": [0, 0, 0, 0, 0, 0, 0], "Ni from the precursor alone, with no sink for its carbon": [0, 0, 0, 0, 0, 0, 0], "Ni from the precursor alone, if its residues can form solids, and its carbon graphite, with no barrier": [0, 0, 0, 0, 0, 0, 0], "C left in broken ligands by its first dose": [0, 0, 0, 0, 0, 0, 0], "at_400_°C_where_the_cycles_give_no_growth": {"left_on_each_nm2": {"Si*": 1.5}, "most_limiting_step": "Ni(dmap)2* → Ni(CH3N(CH3)CH2C(CH3)O)(dmap)* + H*, in the dose and purge of Ni(dmap)2. Its barrier on the bare face is 0.69 eV. Made ten times faster both ways, it raises the growth a few cycles later from 5.8e-05 to 0.00057, the most of 24 tried that pile up no residue. Over the last 20 of 200 more cycles the mean growth is 0.00054 with that haste, and 5.7e-05 without."}}, "rev-vdW-DF2, if every adsorbate crowds every other": {"50 to 600 °C": "no growth of NiSi2, with solid SiO2 favoured", "625 to 650 °C": "no growth of NiSi2"}, "rev-vdW-DF2, if a metal atom can join or leave the film with one halogen, as at a kink": {"50 to 450 °C": "no growth of NiSi2, with solid SiO2 favoured", "475 to 550 °C": "self-limited growth, off the film's composition, with solid SiO2 favoured", "575 °C": "unlimited growth, off the film's composition, with solid SiO2 favoured", "600 to 625 °C": "self-limited growth, off the film's composition, with solid SiO2 favoured", "650 °C": "unlimited growth, off the film's composition, with solid SiO2 favoured"}}, "one_simulated_cycle": {"about": "Cycle 97 of rev-vdW-DF2's simulation at 475 °C, on each nm². Only the largest amounts are given.", "doses": [{"dose": "Ni(dmap)2", "gases_given_off_less_taken_up": {"H2(g)": 0.38, "CH3N(CH3)CH2C(CH3)O(g)": 0.2, "Ni(dmap)2(g)": -0.2, "CH3NCH2(g)": 0.2, "C2H2(g)": 0.17, "CH3(g)": 0.053, "CH3CHCH2(g)": 0.043}, "left_after_its_purge": {"O*": 11, "Ni*": 0.28}, "change_in_solids": {"Ni2Si(s)": 0.088, "Ni3Si2(s)": -0.046, "NiSi(s)": -0.023}}, {"dose": "SiCl4", "gases_given_off_less_taken_up": {"SiCl4(g)": -1.5, "SiCl2(g)": 1.4}, "left_after_its_purge": {"O*": 11, "Cl*": 3.2, "Ni*": 0.16}, "change_in_solids": {"Ni3Si2(s)": 0.051, "NiSi(s)": 0.026}}, {"dose": "H2", "gases_given_off_less_taken_up": {"HCl(g)": 3.2, "H2(g)": -1.8, "H2O(g)": 0.15, "CH3(g)": 0.014, "HCHO(g)": 0.0071}, "left_after_its_purge": {"O*": 11, "Ni*": 0.17}, "change_in_solids": {}}]}, "simulated_window_up_to_400_°C": {"rev-vdW-DF2": "none", "r²SCAN+rVV10": "none", "optB88-vdW": "none", "RPBE": "none", "agreement": "No functional has one.", "rev-vdW-DF2, if every adsorbate crowds every other": "none", "rev-vdW-DF2, if a metal atom can join or leave the film with one halogen, as at a kink": "none"}}